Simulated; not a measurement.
{"formula": "CaMg4Zn2", "space_group": "Cmmm", "property": "electric field gradients and quadrupole couplings", "method": {"name": "r²SCAN", "program": "dft", "known_error": "In our tests on 74 crystals, 83 quadrupole couplings of various elements lay typically 10% from the measured ones, and within 25% four times in five, though small ones can be far off."}, "notes": ["The gradients are for atoms at rest. Vzz is the tensor's principal value of largest size. A coupling is the size of eQVzz/h, for the isotope's tabulated quadrupole moment Q (Stone, IAEA, INDC(NDS)-0833, 2021). A site's number counts its element's sites in the structure's order."], "caution": "Some of these results are doubtful; see the notes after them.", "structure": {"cell": {"a": 4.255, "b": 16.637, "c": 4.424}, "sites": [["Ca", "2a", 0, 0, 0], ["Mg", "4i", 0, 0.3226, 0], ["Mg", "4j", 0, 0.1796, 0.5], ["Zn", "4j", 0, 0.4264, 0.5]], "relaxed_in": "r²SCAN", "starting_structure": "a calculated one from the Alexandria database"}, "values": {"sites": {"Ca": {"Vzz_1e21_V_per_m2": 0.65, "asymmetry": 0.23, "isotope": "43Ca", "quadrupole_coupling_size_MHz": 0.638, "highest_NQR_line_MHz": 0.136}, "Mg1": {"Vzz_1e21_V_per_m2": 0.72, "asymmetry": 0.01, "isotope": "25Mg", "quadrupole_coupling_size_MHz": 3.47, "highest_NQR_line_MHz": 1.04}, "Mg2": {"Vzz_1e21_V_per_m2": 0.42, "asymmetry": 0.36, "isotope": "25Mg", "quadrupole_coupling_size_MHz": 2.02, "highest_NQR_line_MHz": 0.592}, "Zn": {"Vzz_1e21_V_per_m2": -2.56, "asymmetry": 0.57, "Vzz_axis": "along b (towards a neighbouring Zn)", "isotope": "67Zn", "quadrupole_coupling_size_MHz": 7.55, "highest_NQR_line_MHz": 2.14}}}, "ground_state": {"method": "r²SCAN", "program": "dft", "energy_above_hull_meV_per_atom": 15, "magnetic_order": "none"}, "notes_on_the_results": {"notes": ["At Ca, Mg1 and Mg2, a coarser mesh of k-points may change the gradient by up to a quarter, or by 0.04 × 10²¹ V/m² where it is small."]}, "run_times": {"this_property": ["r²SCAN single point with electric field gradients, 2 runs (7 atoms): 9 s (1,200 k-points) and 15 s (2,688 k-points) on 16 vCPUs (AMD EPYC)."]}}